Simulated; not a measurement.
{"formula": "RbPbI3", "space_group": "Pnma", "property": "orbital make-up of the electronic states", "method": {"name": "r²SCAN+rVV10, with Löwdin's projections of the states", "program": "our DFT code", "known_error": "In our tests on 61 crystals, our DFT code and VASP agreed within 0.05 eV on a centre and 1 point on a share nine times in ten, but another choice of orbitals often changes a share by 10 to 60% of itself, and typically moves a centre by 0.1 eV, or by 0.3 for an early metal's d and 0.7 for a metal's p."}, "notes": ["Our DFT code projects the states on free atoms' orbitals, made orthogonal by Löwdin's method, and our own script averages over energy, so counts and shares are approximate.", "A shell's centre is the mean energy of the middle 80% of its filled states, over all its element's atoms, and its marks are the means around their 10% and 90% points. Its count includes its share of the bonds, so a formally empty shell has one too.", "Energies are from the valence-band top, and states are counted down to −17 eV. A shell may have gaps between its marks, so its centre is a mean and needn't be a level. Weight in a distant band can pull a mark far out, and the centre too.", "The shares of the highest filled and the lowest empty state are means over any states that are degenerate with them. Those within 0.3 eV can differ, since a flatter band nearby can outweigh that state.", "The rest of the states lies in shells that aren't named, such as most elements' outer s, or in no orbital, as between the atoms. Most metals' empty p shells aren't projected on, so their neighbours' counts and shares take in part of that weight.", "These states are calculated without spin–orbit coupling, which would split I 5p, Pb 6p and Rb 4p.", "The remaining notes are on the crystal's structure and ground state.", "Without spin–orbit coupling, the gap in r²SCAN+rVV10 of a halide of Tl or Pb is typically about 10% too narrow.", "With spin–orbit coupling a gap in r²SCAN+rVV10 is usually too narrow, so it needn't be nearer the real one than the gap without."], "caution": "The crystal's structure or ground state is in some doubt; see the notes after the results.", "values": {"filled_shells": {"Rb 4p": {"electrons_per_atom": 6.0, "centre_eV": -10.23, "lower_mark_eV": -10.3, "upper_mark_eV": -10.2}, "Pb 6s": {"electrons_per_atom": 2.0, "centre_eV": -6.87, "lower_mark_eV": -8.6, "upper_mark_eV": -1.4}, "Pb 6p": {"electrons_per_atom": 1.6, "centre_eV": null, "lower_mark_eV": null, "upper_mark_eV": -1.4}, "I 5p": {"electrons_per_atom": 5.4, "centre_eV": -1.43, "lower_mark_eV": -2.7, "upper_mark_eV": -0.5}}, "shares_within_0.3_eV_of_the_valence_band_top_percent": {"I 5p": 86, "Pb 6s": 12, "Pb 6p": 1, "the rest": 1}, "shares_within_0.3_eV_of_the_conduction_band_bottom_percent": {"Pb 6p": 74, "I 5p": 13, "the rest": 13}, "shares_of_the_highest_filled_state_percent": {"I 5p": 86, "Pb 6s": 13, "the rest": 1}, "shares_of_the_lowest_empty_state_percent": {"Pb 6p": 78, "I 5p": 8, "the rest": 14}}, "structure": {"cell": {"a": 10.233, "b": 4.769, "c": 17.35}, "sites": [["Rb", "4c", 0.0866, 0.25, 0.1748], ["Pb", "4c", 0.3342, 0.25, 0.9412], ["I", "4c", 0.1917, 0.25, 0.7847], ["I", "4c", 0.3429, 0.25, 0.5104], ["I", "4c", 0.4722, 0.25, 0.1165]], "relaxed_in": "r²SCAN+rVV10", "starting_structure": "a calculated one from the Materials Project"}, "ground_state": {"method": "r²SCAN+rVV10", "program": "our DFT code", "energy_above_hull_meV_per_atom": 0, "magnetic_order": "none"}, "notes_on_the_results": {"notes": ["Part of Pb 6p lies far down, among the s bands, which pull its lower mark down to −11.1 eV, and can pull its centre too, which comes out at −3.19 eV, so neither is given as a value.", "The highest energy at which Rb 4p holds most of the states is −10.10 eV, and the next band begins 2.50 eV above that.", "The remaining notes are on the crystal's structure and ground state.", "The ground state's band edges weren't searched for again with spin–orbit coupling, so its gap with that may be too wide."]}, "run_times": {"this_property": ["Our DFT code, r²SCAN+rVV10 single point with density of states (20 atoms, 54 k-points, 288-point k-mesh for the density of states): 1.7 min on 16 vCPUs (AMD EPYC)."]}}